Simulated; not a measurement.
{"formula": "C30H22Cl4CuN8O4", "space_group": "P-1", "property": "band gap", "method": {"name": "HSE06, without phonons or spin–orbit coupling", "program": "dft", "known_error": "In our tests on nine magnetic oxides of copper, HSE06's gap was always wider than the measured one, by 1.4 eV on average."}, "notes": ["The least direct gap is taken within one spin.", "Excitations within a partly filled d shell can absorb light far below this gap.", "Coordinates of k are in the reciprocal axes of the conventional cell.", "The remaining notes are on the crystal's structure and ground state.", "r²SCAN+rVV10 can choose the wrong magnetic order, or give one to a crystal that really has none."], "caution": "The crystal's structure or ground state is in some doubt; see the notes after the results.", "structure": {"cell": {"a": 7.495, "b": 7.932, "c": 13.002, "alpha": 75.54, "beta": 89.95, "gamma": 74.61}, "sites": [["Cu", "1a", 0, 0, 0], ["C", "2i", 0.0294, 0.9948, 0.7045], ["C", "2i", 0.0459, 0.9071, 0.3969], ["C", "2i", 0.089, 0.0314, 0.214], ["C", "2i", 0.1447, 0.379, 0.3474], ["C", "2i", 0.1631, 0.622, 0.0863], ["C", "2i", 0.1816, 0.5919, 0.9812], ["C", "2i", 0.2375, 0.8416, 0.4181], ["C", "2i", 0.2388, 0.5119, 0.28], ["C", "2i", 0.2797, 0.9587, 0.2324], ["C", "2i", 0.3052, 0.4316, 0.9662], ["C", "2i", 0.3223, 0.3972, 0.8586], ["C", "2i", 0.3547, 0.8678, 0.3353], ["C", "2i", 0.4009, 0.338, 0.16], ["C", "2i", 0.4144, 0.3115, 0.0535], ["C", "2i", 0.4407, 0.837, 0.9567], ["O", "2i", 0.0586, 0.7624, 0.1042], ["O", "2i", 0.5028, 0.2387, 0.2371], ["N", "2i", 0.0133, 0.1324, 0.1092], ["N", "2i", 0.0867, 0.71, 0.8922], ["N", "2i", 0.2623, 0.489, 0.1712], ["N", "2i", 0.3182, 0.9577, 0.9638], ["H", "2i", 0.01, 0.391, 0.3101], ["H", "2i", 0.0434, 0.117, 0.5387], ["H", "2i", 0.1234, 0.4095, 0.4247], ["H", "2i", 0.1782, 0.9399, 0.7212], ["H", "2i", 0.1569, 0.6504, 0.2713], ["H", "2i", 0.2305, 0.2399, 0.3606], ["H", "2i", 0.2165, 0.3321, 0.8441], ["H", "2i", 0.302, 0.5223, 0.7962], ["H", "2i", 0.37, 0.9778, 0.1681], ["H", "2i", 0.3764, 0.494, 0.3156], ["H", "2i", 0.4562, 0.304, 0.8538], ["Cl", "2i", 0.3271, 0.7334, 0.5466], ["Cl", "2i", 0.4078, 0.2116, 0.6409]], "relaxed_in": "r²SCAN+rVV10", "starting_structure": "a measured one from the Crystallography Open Database"}, "values": {"band_gap_eV": 2.57, "gap_type": "indirect", "valence_top_at": "zone-boundary point k = (0.5, 0.5, 0.5)", "conduction_bottom_at": "zone-boundary point k = (0, 0.5, 0.5)", "least_direct_gap_eV": 2.66, "least_direct_gap_at": "zone-boundary point k = (0.5, 0.5, 0.5)", "sizes_of_the_largest_moments_within_atomic_spheres_μB": {"Cu": 0.7}}, "ground_state": {"method": "r²SCAN+rVV10", "program": "dft", "energy_above_hull_meV_per_atom": 329, "band_gap_eV": 1.33, "magnetic_order": "ferromagnetic", "kind_of_order_is_decided_in_this_method": false}, "notes_on_the_results": {"notes": ["Both edges belong to the minority spin.", "The remaining notes are on the crystal's structure and ground state.", "Its volume ends 7% smaller than in the measured structure from which it began. The calculation leaves out thermal and zero-point expansion.", "The magnetic order is undecided, since the lowest states are too close to rank with confidence. The spins lie 7.5 Å or more apart and hardly couple, so they would be paramagnetic at all but the lowest temperatures."]}, "run_times": {"this_property": ["HSE06 single point with band energies (69 atoms, 12 k-points, bands at 8 k-points, spin-polarised): 93 s on 32 vCPUs (AMD EPYC)."]}}